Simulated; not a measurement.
{"formula": "MgFe2(PO4)2", "space_group": "P1", "property": "effective masses", "method": {"name": "r²SCAN+U without spin–orbit coupling or phonons, as the bare bands' conductivity masses, averaged over each edge's carriers at 300 K", "program": "The DFT code and BoltzTraP2 26.3.1"}, "notes": ["A carrier's mass is the harmonic mean over directions.", "The distance to the next band is the least at one k-point, among the states within 0.1 eV of the edge.", "The moments are held in their order, which a real crystal may have lost at 300 K. Another order, even of nearly the same energy, can halve or double a heavy mass.", "Values are capped at 50 mₑ. A heavier mass is only rough, and the interpolation's noise can make it far too light.", "These masses can depend strongly on the U, and with the same U two codes differed by a quarter in one of our tests. Real carriers in such a crystal may hop as small polarons, which are left out.", "The remaining notes are on the crystal's structure and ground state.", "In our tests on oxides, the gap in r²SCAN with a U missed measured ones by 0.5 eV on average, and was about as often too wide as too narrow.", "r²SCAN+U can choose the wrong magnetic order, or give one to a crystal that really has none."], "caution": "Some of these results are doubtful; see the notes after them.", "structure": {"cell": {"a": 4.986, "b": 5.132, "c": 6.54, "alpha": 74.91, "beta": 87.43, "gamma": 67.2}, "sites": [["Mg", "1a", 0, 0, 0], ["Fe", "1a", 0.2293, 0.2887, 0.3586], ["Fe", "1a", 0.6544, 0.7954, 0.747], ["P", "1a", 0.3198, 0.4079, 0.8433], ["P", "1a", 0.5993, 0.6791, 0.2756], ["O", "1a", 0.1148, 0.7362, 0.7689], ["O", "1a", 0.1995, 0.2625, 0.0402], ["O", "1a", 0.3011, 0.6762, 0.2246], ["O", "1a", 0.333, 0.2319, 0.6812], ["O", "1a", 0.5612, 0.8789, 0.4261], ["O", "1a", 0.6327, 0.3889, 0.8812], ["O", "1a", 0.7178, 0.8057, 0.0682], ["O", "1a", 0.8104, 0.3692, 0.3843]], "relaxed_in": "r²SCAN+U (U = 2.5 eV on Fe)", "starting_structure": "a calculated one from the Materials Project"}, "values": {"electron_mass_mₑ": 44, "electron_masses_by_direction_mₑ": {"at 22° from [01−1]": 28, "at 25° from the normal to the bc plane": 44, "at 6° from [111]": "over 50"}, "electron_density_of_states_mass_mₑ": 12, "effective_density_of_conduction_states_at_300_K_per_cm3": 1.1e+21, "distance_to_the_next_conduction_band_of_its_spin_eV": 0.4, "hole_mass_mₑ": "over 50", "hole_masses_by_direction_mₑ": {"at 2° from [101]": "over 50", "at 28° from the normal to the ac plane": "over 50", "at 27° from [1−1−1]": "over 50"}, "hole_density_of_states_mass_mₑ": 36, "effective_density_of_valence_states_at_300_K_per_cm3": 5.5e+21, "distance_to_the_next_valence_band_of_its_spin_eV": 0.56}, "ground_state": {"method": "r²SCAN+U", "program": "dft", "energy_above_hull_meV_per_atom": 37, "magnetic_order": "antiferromagnetic"}, "notes_on_the_results": {"notes": ["Electrons: 28.4 mₑ at 22° from [01−1], 43.5 at 25° from the normal to the bc plane and 110 at 6° from [111], with a harmonic mean of 44.4. Their density-of-states mass, with all bands and valleys, is 12.1 mₑ. At the edge's own wavevector, the next band of its spin lies 0.45 eV higher. Among the states within 0.1 eV of the edge, that vertical distance falls to about 0.40 eV.", "Holes: 820 mₑ at 2° from [101], 2800 at 28° from the normal to the ac plane and 7800 at 27° from [1−1−1], with a harmonic mean of 1800. Their density-of-states mass, with all bands and valleys, is 36.3 mₑ. At the edge's own wavevector, the next band of its spin lies 0.58 eV lower. Among the states within 0.1 eV of the edge, that vertical distance falls to about 0.56 eV.", "The magnetic cell is twice as large as the crystal's primitive cell. That folds the bands, so the next band can be the same one, brought from another wavevector."], "on_the_method": {"known_error": "We have no test on magnets or on bands as narrow as its electrons' and holes', whose masses depend strongly on the functional and the U, and whose real carriers often hop as small polarons."}}, "run_times": {"this_property": ["r²SCAN+U single point with band energies, 4 runs (26 atoms, 140 k-points, spin-polarised): from 70 s (bands at 35 k-points) to 3.2 min (bands at 320 k-points) on 16 vCPUs (AMD EPYC), summing to 8.8 min.", "BoltzTraP2, band interpolation and Boltzmann transport (26 atoms, 6 bands, 98 irreducible k-points): 5 s on 4 vCPUs (AMD EPYC).", "Together these used 2.4 vCPU-hours."]}}